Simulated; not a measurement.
{"formula": "Sc3GaC", "space_group": "Pm-3m", "property": "Raman spectrum", "method": {"name": "harmonic modes at Γ, from force constants by perturbation theory in r²SCAN", "program": "The DFT code, with our own scripts for the modes and their symmetries", "known_error": "In our tests on 8 metals, half of 23 measured Raman lines were met within 2.1%, but three were 13 to 15% off."}, "notes": ["The k-points can move a metal's low modes far: in our tests a denser mesh raised one by half in one metal, and made a large imaginary one real in another."], "caution": "The crystal's structure or ground state is in some doubt; see the notes after the results.", "values": {"lines_allowed_by_symmetry": 0, "strongest_line_cm-1": null, "strongest_line_percent_of_area": null, "strongest_line_efficiency_1e-9_per_cm_per_sr": 0, "total_efficiency_1e-9_per_cm_per_sr": 0, "lines": [], "optical_modes_by_where_symmetry_allows_them": {"infrared": "3T1u", "neither Raman nor infrared": "T2u"}}, "structure": {"cell": {"a": 4.467}, "sites": [["Sc", "3c", 0, 0.5, 0.5], ["Ga", "1a", 0, 0, 0], ["C", "1b", 0.5, 0.5, 0.5]], "relaxed_in": "r²SCAN", "starting_structure": "a calculated one from the Materials Project"}, "ground_state": {"method": "r²SCAN", "program": "dft", "energy_above_hull_meV_per_atom": 0, "magnetic_order": "none"}, "notes_on_the_results": {"notes": ["There is no first-order Raman line. Weaker scattering by pairs of phonons isn't calculated.", "A separate calculation of its harmonic spectrum, by frozen waves, found no imaginary mode at its own wavevectors.", "The remaining notes are on the crystal's structure and ground state.", "The ground state's bands, in r²SCAN, touch or overlap only slightly, and that functional can close a real gap."]}, "run_times": {"this_property": ["r²SCAN DFPT Γ-point phonons with their ground state (5 atoms, 11×11×11 k-mesh): 2.5 min on 16 vCPUs (Intel Xeon)."]}}